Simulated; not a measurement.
{"formula": "SrV2F6", "space_group": "P-31m", "property": "magnetic ordering temperature, exchange couplings and magnons", "method": {"name": "r²SCAN+U (U = 1 eV on V) fit to collinear orders' energies, with a classical Monte Carlo", "program": "The DFT code and UppASD 6.0.2", "known_error": "On oxides and fluorides with a U it was mostly too low, and came within a quarter of the measured ordering temperature for 7 of 9 in our first test but only 1 of 11 in a second, where it gave 0.1 to 2 times the measured one, and it was far too high for a ferromagnetic iodide."}, "notes": ["The couplings are from the energies of collinear orders, with the relaxed crystal held. 12 runs were made, in cells of up to 18 atoms. The k-meshes have 36 to 81 points.", "The Curie–Weiss temperature is much rougher than an ordering temperature, and can have the wrong sign where couplings compete.", "A coupling's neighbours are the number of such pairs that an atom of its first site has, on average.", "With the same couplings, quantum spins S would have mean-field and Curie–Weiss temperatures (S + 1)/S times as large as these classical ones.", "With a U the couplings and magnons may still be too strong. Classical spins order too low, which can hide that in the temperature.", "The remaining notes are on the crystal's structure and ground state.", "In our tests on five chlorides and bromides, the gap in r²SCAN with a U was up to 1.5 eV too narrow. We have tested no fluoride, whose gap may be several eV too narrow.", "r²SCAN+U can choose the wrong magnetic order, or give one to a crystal that really has none."], "caution": "Some of these results are doubtful; see the notes after them.", "values": {"neel_temperature_K": 51, "mean_field_temperature_K": 139, "curie_weiss_temperature_K": -141, "model_keeps_the_order": true, "magnon_bandwidth_meV": 24, "fastest_magnon_speed_km_per_s": 8.0, "mean_spins_with_what_they_induce_μB": {"V": 3.0}, "chief_couplings": [{"pair": "V–V", "distance_Å": 3.12, "neighbours": 3, "spins": "opposed", "J_meV": -12.1}, {"pair": "V–V", "distance_Å": 5.4, "neighbours": 6, "spins": "parallel", "J_meV": -0.03}]}, "structure": {"cell": {"a": 5.397, "c": 5.287}, "sites": [["Sr", "1a", 0, 0, 0], ["V", "2d", "1/3", "2/3", 0.5], ["F", "6k", 0.3543, 0, 0.2833]], "relaxed_in": "r²SCAN+U (U = 1 eV on V)", "starting_structure": "a calculated one from the Alexandria database"}, "ground_state": {"method": "r²SCAN+U", "program": "dft", "energy_above_hull_meV_per_atom": 28, "magnetic_order": "antiferromagnetic"}, "notes_on_the_results": {"notes": ["They are fitted to E = −Σ J e·e over pairs of unit vectors, so a positive J favours parallel spins. There are 5 couplings, out to 6.2 Å, which take in those of longer bonds. Of the couplings, 3 are too small to tell from none, and taken as none. The fit misses the energies by 0.01 meV per spin, where those energies span 36 meV per spin.", "All of one atom's couplings add up to: V +36.0 meV. In such a sum each counts as positive where it favours this order. In the model, parallel spins lie 36 meV per spin above this order, with the structure held.", "In the model this order is stable against every small turn, so no spiral, canting or other order lies lower.", "In one direction its order has next to no stiffness, since its layers or chains are hardly coupled or since couplings cancel, and a lone layer or chain of such spins never quite orders. So the Monte Carlo's figure is only an estimate: the temperature at which the order spreads across the finite sample that was simulated, or across one of its layers. Whether and where the real crystal orders would depend on its anisotropy and on quantum fluctuations, which are left out.", "The magnons are from linear spin-wave theory without anisotropy. The long waves' speed in the slowest direction couldn't be settled."]}, "run_times": {"this_property": ["r²SCAN+U single point, 12 runs (spin-polarised): from 8 s (9 atoms, 81 k-points) to 28 s (18 atoms, 36 k-points) on 4 vCPUs (AMD EPYC), summing to 2.9 min.", "UppASD, classical Heisenberg Monte Carlo temperature scan with the model's ground state and spin waves (2 spins and 9 couplings per cell, supercells of some thousands of spins): 24 s on 16 vCPUs (Intel Xeon).", "Together these used 18 vCPU-minutes."]}}